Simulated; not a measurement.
{"formula": "C13H12N4O4", "space_group": "P2_1", "property": "relaxed structure and formation energy", "method": {"name": "r²SCAN+rVV10", "program": "dft", "known_error": "On molecular and organic crystals with hydrogen in our tests, none with a Hubbard U, it put 14 formation energies 0.1 eV per atom below their measured enthalpies, and made volumes 5% too small, on average. Its competing phases and elements may have used any of our builds. Put on one zero, their energies agreed within 0.13 meV per atom in nine of ten, but about one magnetic run in fifty ended in another state."}, "notes": ["The hull is built from a list of measured and predicted phases of these elements, in the same method. Most of those were relaxed by a learned potential and then loosely by DFT, which in a few left the potential's cell as it was.", "The formation energy leaves out zero-point energy, which matters with so much hydrogen, and in our tests those of compounds rich in N–H bonds lay 0.06 to 0.19 eV per atom below their measured enthalpies.", "The cohesive energy is relative to free atoms, and not to free molecules.", "An organic compound can lie far above the hull and still keep, since its bonds change only over high barriers.", "The groups are judged by their atoms' distances, and leave out bonds to metals.", "A label such as C1 counts that element's sites, in the structure's order.", "The formation energy is relative to graphite, H₂ molecules, O₂ molecules and N₂ molecules.", "Our list of phases has no other structure of this formula, so none was compared.", "In a crystal of molecules, the gap in r²SCAN+rVV10 was typically 35 to 45% narrower than by G₀W₀ in our tests."], "structure": {"cell": {"a": 8.197, "b": 8.477, "c": 8.799, "beta": 94.52}, "sites": [["C", "2a", 0.0067, 0, 0.3987], ["C", "2a", 0.0201, 0.6168, 0.7112], ["C", "2a", 0.1123, 0.4665, 0.5015], ["C", "2a", 0.1476, 0.257, 0.863], ["C", "2a", 0.1662, 0.7017, 0.7194], ["C", "2a", 0.1743, 0.1259, 0.7715], ["C", "2a", 0.2575, 0.5524, 0.5072], ["C", "2a", 0.2699, 0.3679, 0.8905], ["C", "2a", 0.2823, 0.671, 0.6167], ["C", "2a", 0.3458, 0.3934, 0.2809], ["C", "2a", 0.389, 0.5213, 0.399], ["C", "2a", 0.415, 0.3445, 0.8249], ["C", "2a", 0.4377, 0.2048, 0.7364], ["H", "2a", 0.0723, 0.1401, 0.21], ["H", "2a", 0.0767, 0.0413, 0.7472], ["H", "2a", 0.09, 0.3726, 0.4191], ["H", "2a", 0.1205, 0.9342, 0.4076], ["H", "2a", 0.1898, 0.791, 0.8064], ["H", "2a", 0.2325, 0.4226, 0.2132], ["H", "2a", 0.2513, 0.4729, 0.9566], ["H", "2a", 0.3288, 0.7463, 0.2994], ["H", "2a", 0.3297, 0.2795, 0.3359], ["H", "2a", 0.3945, 0.739, 0.6227], ["H", "2a", 0.4438, 0.382, 0.2046], ["H", "2a", 0.5024, 0.4884, 0.4656], ["O", "2a", 0.025, 0.8938, 0.9933], ["O", "2a", 0.1223, 0.6925, 0.1233], ["O", "2a", 0.3459, 0.9643, 0.2336], ["O", "2a", 0.4819, 0.0697, 0.0583], ["N", "2a", 0.0093, 0.7823, 0.0805], ["N", "2a", 0.3138, 0.0995, 0.7126], ["N", "2a", 0.4231, 0.6711, 0.3241], ["N", "2a", 0.4632, 0.9664, 0.1531]], "relaxed_in": "r²SCAN+rVV10", "before_relaxation": {"source": "a measured one from the Crystallography Open Database", "space_group": "P2_1", "cell": {"a": 8.352, "b": 8.57, "c": 8.909, "beta": 93.98}, "sites": [["C", "2a", 0.0054, 0, 0.4006], ["C", "2a", 0.0192, 0.6157, 0.7087], ["C", "2a", 0.1132, 0.4675, 0.5001], ["C", "2a", 0.1548, 0.2572, 0.8596], ["C", "2a", 0.1629, 0.7003, 0.717], ["C", "2a", 0.1823, 0.1271, 0.7703], ["C", "2a", 0.256, 0.5529, 0.5064], ["C", "2a", 0.2746, 0.3677, 0.8872], ["C", "2a", 0.2792, 0.6701, 0.6157], ["C", "2a", 0.3474, 0.395, 0.2831], ["C", "2a", 0.3871, 0.5231, 0.3997], ["C", "2a", 0.4185, 0.3432, 0.8233], ["C", "2a", 0.4429, 0.2053, 0.7361], ["H", "2a", 0.0733, 0.1382, 0.2136], ["H", "2a", 0.0868, 0.0421, 0.7467], ["H", "2a", 0.0919, 0.3743, 0.4181], ["H", "2a", 0.117, 0.9341, 0.4093], ["H", "2a", 0.185, 0.7884, 0.8034], ["H", "2a", 0.237, 0.4225, 0.2153], ["H", "2a", 0.2553, 0.4714, 0.9533], ["H", "2a", 0.3254, 0.7448, 0.2998], ["H", "2a", 0.3313, 0.2825, 0.338], ["H", "2a", 0.3892, 0.7381, 0.6218], ["H", "2a", 0.4458, 0.3837, 0.2081], ["H", "2a", 0.4988, 0.4916, 0.4657], ["O", "2a", 0.0158, 0.889, 0.9936], ["O", "2a", 0.1117, 0.6938, 0.127], ["O", "2a", 0.3441, 0.9625, 0.2321], ["O", "2a", 0.4806, 0.0653, 0.0593], ["N", "2a", 0.0011, 0.7813, 0.0829], ["N", "2a", 0.3213, 0.1007, 0.7126], ["N", "2a", 0.419, 0.6718, 0.3244], ["N", "2a", 0.4607, 0.9646, 0.1534]]}}, "values": {"formation_energy_eV_per_atom": -0.079, "energy_above_hull_meV_per_atom": 408, "cohesive_energy_eV_per_atom": 4.89, "band_gap_eV": 2.16, "gap_is_direct": true, "least_direct_gap_eV": 2.16, "density_g_per_cm3": 1.57, "volume_Å3_per_atom": 9.23, "magnetic_order": "none", "covalent_groups_of_non_metals_per_formula_unit": {"C13H12N4O4": 1}, "dimensions_of_bonding": 0, "is_polar": true, "nearest_neighbours_Å": {"H–N": 1.01, "C–H": 1.08, "O–N": 1.23, "C–N": 1.31, "C–C": 1.38}, "neighbours": {"C1, C2, C3, C5, C8 and C9": "1 H at 1.08 Å and 2 C at 1.38 to 1.40 Å (C–C–C 118 to 121°)", "C4 and C12": "2 C at 1.38 to 1.44 Å and 1 N at 1.43 to 1.44 Å", "C6": "1 H at 1.08 Å, 1 N at 1.31 Å and 1 C at 1.40 Å (N–C–C 123°)", "C7": "3 C (1 at 1.39, 1 at 1.40 and 1 at 1.52 Å)", "C10": "3 H at 1.09 Å and 1 C at 1.52 Å", "C11": "1 H at 1.10 Å, 1 N at 1.47 Å and 2 C at 1.52 Å", "C13": "2 N at 1.33 and 1.36 Å and 1 C at 1.44 Å", "H1, H2, H3, H4, H5, H6, H7, H9, H10, H11 and H12": "1 C at 1.08 to 1.10 Å", "H8": "1 N at 1.01 Å, facing 1 O at 1.94 Å (N–H···O 126°)", "O1, O2, O3 and O4": "1 N at 1.23 to 1.24 Å", "N1 and N4": "2 O at 1.23 to 1.24 Å (123° apart) and 1 C at 1.43 to 1.44 Å", "N2": "2 C at 1.31 and 1.36 Å (119° apart)", "N3": "1 H at 1.01 Å and 2 C at 1.33 and 1.47 Å (C–N–C 125°)"}, "lowest_mixture_of_other_formulas": [{"formula": "NH4CH2O2N", "space_group": "Ibam", "share_of_atoms": 0.667, "formation_energy_eV_per_atom": -0.731, "structure_is_from": "the Materials Project"}, {"formula": "C", "share_of_atoms": 0.333}], "energy_above_that_mixture_meV_per_atom": 408}, "measured": ["Measured at 20 K: a = 8.352 Å, b = 8.570 Å, c = 8.909 Å and β = 93.98° (Cole et al., Acta Crystallographica B, 2002; COD 2103305). The relaxed volume is 4.2% smaller. In the measured cell, the relaxed fractional coordinates put every atom within 0.10 Å of its measured place."], "notes_on_the_results": {"notes": ["DFT reaches this structure both by itself and after a learned potential has taken the relaxation's first steps. No distortion of lower symmetry was looked for, except any that an order of spins or orbitals brings, so the crystal may be unstable against one.", "The strongest bonds, judged by their lengths, form separate C₁₃H₁₂O₄N₄ groups, and the shortest contact between those is H–O at 2.25 Å. Between atoms other than H it is O–N at 2.92 Å.", "No moments survive from a start with parallel spins.", "The band gap is direct, at the zone-boundary point k = (0.5, 0, 0). Here k is in the reciprocal axes of the conventional cell."]}, "run_times": {"relaxation_and_ground_state": ["The learned potential PET-MAD, first guess at the structure, which DFT may not use (66 atoms): 52 s on 4 vCPUs (AMD EPYC).", "r²SCAN+rVV10 single point, 2 runs (66 atoms, 3×3×3 k-mesh, spin-polarised): 36 s each on 16 vCPUs (Intel Xeon).", "r²SCAN+rVV10 relaxation, 4 runs (66 atoms): from 18 s (12 k-points, 5 steps) to 1.8 min (3×3×3 k-mesh, 14 steps) on 16 vCPUs (Intel Xeon), summing to 3.6 min.", "r²SCAN+rVV10 single point with band energies, 3 runs (66 atoms, 3×3×3 k-mesh): from 30 s (bands at 18 k-points) to 77 s (bands at 68 k-points) on 16 vCPUs (Intel Xeon), summing to 2.8 min.", "Together these used 2.1 vCPU-hours."]}}